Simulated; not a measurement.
{"formula": "Al2Ge2O7", "space_group": "P2_1/c", "property": "elastic stiffness", "method": {"name": "r²SCAN, from the stresses under strains of about 1% with the atoms relaxed, at 0 K", "program": "dft", "known_error": "In our tests of r²SCAN on semiconductors and insulators without moments, the bulk modulus was typically 6% from the measured one (167 crystals), and the shear modulus 4%, mostly too high (57)."}, "notes": ["The constants are the independent ones, in Voigt's notation, with x along a and y in the plane of a and b.", "The first three moduli are a polycrystal's, as Hill's means of Reuss's and Voigt's bounds, and they give the sound speeds and the Debye temperature. The hydrostatic bulk modulus is a single crystal's, in the limit of zero pressure. The minimum conductivity is Cahill's estimate of what vibrations alone would carry in the same solid fully disordered, at high temperature, and isn't the crystal's.", "An elastically stable crystal can still have unstable vibrations.", "The remaining notes are on the crystal's structure and ground state.", "The gap in r²SCAN is typically 20 to 30% too narrow, by our tests."], "values": {"bulk_modulus_GPa": 133, "shear_modulus_GPa": 68.9, "young_modulus_GPa": 176, "poisson_ratio": 0.28, "elastically_stable": true, "elastic_constants_GPa": {"C11": 255, "C12": 118, "C13": 85.1, "C22": 208, "C23": 69.1, "C33": 220, "C44": 70.7, "C55": 77.6, "C66": 66.3, "C15": 35.3, "C25": 16.3, "C35": 10.9, "C46": 7.6}, "density_g_per_cm3": 4.14, "hydrostatic_bulk_modulus_GPa": 129, "bulk_modulus_bounds_GPa": [129, 136], "shear_modulus_bounds_GPa": [67.4, 70.3], "universal_anisotropy_index": 0.28, "bulk_over_shear_modulus": 1.93, "young_moduli_along_x_y_z_GPa": [170, 149, 186], "linear_compressibilities_along_x_y_z_per_TPa": [1.82, 2.92, 3.01], "longitudinal_sound_speed_km_per_s": 7.37, "transverse_sound_speed_km_per_s": 4.08, "mean_sound_speed_km_per_s": 4.55, "debye_temperature_K": 602, "minimum_lattice_thermal_conductivity_W_per_m_K": 1.7}, "structure": {"cell": {"a": 4.972, "b": 9.604, "c": 5.405, "beta": 104.47}, "sites": [["Al", "4e", 0.335, 0.1912, 0.6622], ["Ge", "4e", 0.1613, 0.6017, 0.3199], ["O", "2a", 0, 0, 0], ["O", "4e", 0.1016, 0.2194, 0.3303], ["O", "4e", 0.3067, 0.0092, 0.6436], ["O", "4e", 0.4306, 0.7113, 0.4969]], "relaxed_in": "r²SCAN", "starting_structure": "a calculated one from the Alexandria database"}, "ground_state": {"method": "r²SCAN", "program": "dft", "energy_above_hull_meV_per_atom": 73, "magnetic_order": "none"}, "notes_on_the_results": {"notes": ["The remaining notes are on the crystal's structure and ground state.", "Another structure of this formula, a measured one (COD 1001676) in space group C2/c, lies 45 meV per atom below the crystal."]}, "run_times": {"this_property": ["r²SCAN relaxation in a fixed cell for the elastic constants, 9 runs (22 atoms, 90 k-points): from 13 s to 25 s (both of those: 5 steps) on 16 vCPUs (AMD EPYC), summing to 2.8 min."]}}